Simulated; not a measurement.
{"formula": "CuSnSbS4", "space_group": "Imma", "property": "surface energy and work function", "of": {"face": "(1 1 0)", "terminations": ["SnSbS4, with Cu at 1.34 Å beneath it as cut", "Cu, with SnSbS4 at 1.34 Å beneath it as cut"]}, "method": {"name": "r²SCAN on a slab", "program": "dft", "known_error": "In our r²SCAN tests, work functions were 0.2 eV too low on average and up to 0.7 (37 faces of 16 crystals), and five elements' mean surface energies within 21% of measurement; compounds' are untested."}, "notes": ["The surface stress is rough: in our test on one face of a metal, it went from 0.8 to 1.9 N/m with the mesh and the thickness.", "The cut breaks 3.5 Cu–S (2.29 to 2.34 Å), 3.5 Sb–S (2.72 Å) and 3.5 Sn–S (2.64 Å) bonds per nm², for the two new faces together.", "The slab's two sides differ, so its energy and stress are their means, and any pair of numbers is in the order of the terminations.", "The slab is bare and stoichiometric. A learned potential (PET-OMat) chose its cut and starting positions, from which r²SCAN relaxed it, with its middle held. A reconstruction may have been missed, and no other thickness was tried.", "The values leave out spin–orbit coupling.", "The remaining notes are on the crystal's structure and ground state.", "r²SCAN puts Cu's and Ag's filled d levels too high, so such a compound's gap is typically 0.6 to 1.1 eV too narrow, and can close."], "caution": "Some of these results are doubtful; see the notes after them.", "values": {"mean_surface_energy_J_per_m2": 0.3, "work_function_eV": null, "mean_tensile_surface_stress_averaged_over_directions_N_per_m": 0.0, "outer_atoms_move_out_from_slab_middle_A": [{"S": {"least": -0.15, "greatest": 0.17}, "Sn": -0.21, "Sb": -0.06}, {"Cu": -1.72}]}, "structure": {"cell": {"a": 7.512, "b": 7.683, "c": 10.589}, "sites": [["Cu", "4e", 0, 0.25, 0.6316], ["Sn", "4a", 0, 0, 0], ["Sb", "4c", 0.25, 0.25, 0.25], ["S", "8h", 0, 0.0059, 0.7557], ["S", "8i", 0.2415, 0.25, 0.9916]], "relaxed_in": "r²SCAN", "starting_structure": "a calculated one from the Alexandria database", "slab": {"atoms": 28, "thickness_A": 10.7, "surface_cell": {"a": 7.54, "b": 7.54, "gamma": 89.2}}}, "ground_state": {"method": "r²SCAN", "program": "dft", "energy_above_hull_meV_per_atom": 64, "magnetic_order": "none"}, "notes_on_the_results": {"notes": ["The crystal has next to no gap, but the slab has one of 0.21 eV, and its Fermi level is taken at the middle of that. So its levels are unreliable, and aren't given as values.", "Relaxing forms new Cu–S bonds of 2.38 Å in place of severed ones.", "It moves Cu atoms by up to 2.1 Å, so the values are of a face that has rearranged, and may no longer end as it was cut.", "The atoms of so soft a crystal can stay where the learned potential left them, with forces under the limit, so the outer atoms' moves are unsure.", "Another cut of this face gives 0.28 J/m², as the mean of its two sides."]}, "run_times": {"this_property": ["The learned potential PET-OMat, first guess at the structure, which DFT may not use (14 atoms): 11 s on 4 vCPUs (Intel Xeon).", "The learned potential PET-OMat, screening and relaxations of candidate slabs, 3 runs (at most 112 atoms): from 73 s (1 face) to 6.7 min (12 faces) on 16 vCPUs (AMD EPYC), summing to 9.2 min.", "r²SCAN relaxation in a fixed cell, 5 runs (cell with vacuum): from 34 s (28 atoms, 25 k-points, 5 steps) to 3.5 min (56 atoms, 15 k-points, 10 steps) on 16 vCPUs (AMD EPYC), summing to 7.9 min.", "r²SCAN single point, 10 runs: from 36 s (14 atoms, 832 k-points) to 2.2 min (56 atoms, 40 k-points, cell with vacuum) on 16 vCPUs (AMD EPYC), summing to 15 min.", "r²SCAN single point with band energies, 2 runs (cell with vacuum): 55 s (28 atoms, 64 k-points, bands at 20 k-points) and 3.7 min (56 atoms, 32 k-points, bands at 17 k-points) on 16 vCPUs (AMD EPYC).", "Together these used 9.9 vCPU-hours.", "These runs were for 5 cuts of its faces together."]}}